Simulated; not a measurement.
{"formula": "La2BiH3", "space_group": "C2/m", "property": "refractive index and optical absorption", "method": {"name": "r²SCAN with spin–orbit coupling, by independent particles, with the shift that would give HSE06's gap without the coupling, and without excitons, local fields or phonons", "program": "dft", "known_error": "In our tests it missed 15 measured gaps of compounds of Tl, Pb or Bi by 0.4 eV on average, mostly too low, and eight refractive indices were 4% too high."}, "notes": ["Each transition is smeared by 0.1 eV, which limits how well an onset is placed.", "r²SCAN misplaces the f levels of La, so the transitions from or to them are unreliable.", "The remaining notes are on the crystal's structure and ground state.", "The ground state's two gaps alone don't show whether spin–orbit coupling has inverted the bands.", "Without spin–orbit coupling, the gap in r²SCAN of a compound of Pb, Bi or Po can be far wider than the real one, as it is in PbTe and Bi₂Te₃.", "With spin–orbit coupling a gap in r²SCAN is usually too narrow, unless the bands are inverted, so it needn't be nearer the real one than the gap without."], "structure": {"cell": {"a": 16.049, "b": 4.196, "c": 7.603, "beta": 114.85}, "sites": [["La", "4i", 0.0275, 0, 0.2656], ["La", "4i", 0.298, 0, 0.3173], ["Bi", "4i", 0.3666, 0, 0.9511], ["H", "4i", 0.0946, 0, 0.6198], ["H", "4i", 0.1921, 0, 0.4752], ["H", "4i", 0.4382, 0, 0.5873]], "relaxed_in": "r²SCAN", "starting_structure": "a calculated one from the Alexandria database"}, "values": {"refractive_index_at_long_wavelengths": 3.69, "electronic_permittivity": 13.6, "refractive_index_at_589_nm": 3.35, "refractive_index_at_589_nm_by_polarisation": {"at 14° from a": 3.19, "along b": 3.19, "at 39° from c": 3.66}, "birefringence_at_long_wavelengths": 0.155, "birefringence_at_589_nm": 0.476, "abbe_number": null, "onset_of_direct_absorption_at_1_per_μm_eV": 0.88, "onset_above_band_gap_eV": 0.25, "onset_of_direct_absorption_at_10_per_μm_eV": 1.22, "direct_absorption_at_589_nm_per_μm": 36, "efficiency_of_an_ideal_solar_cell_0.5_μm_thick_by_direct_absorption_percent": 17.0}, "ground_state": {"method": "r²SCAN", "program": "dft", "energy_above_hull_meV_per_atom": 11, "magnetic_order": "none"}, "notes_on_the_results": {"notes": ["Every transition is moved up by 0.11 eV, which without the coupling would make the least direct gap 1.09 eV, as in HSE06. The coupling narrows r²SCAN's least direct gap by 0.27 eV, to 0.71 eV, which the shift makes 0.82 eV. It narrows r²SCAN's band gap by 0.25 eV, and the same change turns the 0.88 eV in HSE06 into 0.63 eV.", "Some polarisation reaches 1 per μm at 0.82 eV, and at 0.94 eV all of them do, a spread of 0.12 eV. The first polarisation lies at 52° from c and the last at 10° from c, 62° apart.", "Up to 8 eV, the mean ε₂, smoothed by 0.1 eV, has a peak of 12 at 2.0 eV.", "Light of 589 nm lies above the direct gap, so the index there is the real part of a complex one, which we haven't tested and which can change fast with the wavelength. The mean index doesn't rise from 656 nm to 486, where it is 3.73 and 3.16, so it has no Abbe number.", "Sunlight (AM1.5G) offers 61.3 mA/cm² above the band gap of 0.63 eV, of which a film 500 nm thick on a mirror, with no reflection at its front, absorbs 52.2 by direct transitions. With only the radiative loss of a perfect absorber with that gap, a film's efficiency would be 17.0%.", "Without the coupling, by the same functional and shift, absorption would reach 1 per μm at 1.09 eV, which is 0.21 eV above its band gap of 0.88 eV; at 589 nm the absorption would be 34 per μm and the index 3.88; a film's efficiency would be 23.8%."]}, "run_times": {"this_property": ["HSE06 single point with band energies (12 atoms, 80 k-points, bands at 9 k-points): 41 s on 16 vCPUs (Intel Xeon).", "r²SCAN+SOC single point with band energies (12 atoms, 64 k-points, with a search for the band edges over many further k-points): 24 s on 16 vCPUs (Intel Xeon).", "r²SCAN+SOC ground state and band symmetries (12 atoms, 144 k-points): 65 s on 16 vCPUs (Intel Xeon).", "r²SCAN+SOC single point with independent-particle optics (12 atoms, 240 k-points, 1,920-point k-mesh for the optics, 268 bands): 13 min on 16 vCPUs (Intel Xeon).", "r²SCAN single point with independent-particle optics (12 atoms, 240 k-points, 1,920-point k-mesh for the optics, 134 bands): 85 s on 16 vCPUs (Intel Xeon).", "r²SCAN single point with independent-particle optics (12 atoms, 160 k-points, 80-point k-mesh for the optics, 134 bands, k·p interpolation between the k-points): 2.3 min on 4 vCPUs (Intel Xeon).", "Together these used 4.5 vCPU-hours."]}}